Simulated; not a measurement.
{"step": "cyclo[CH(SiH3)CHCHCHCH]* → (Cp)* + SiH3*", "abbreviations": {"Cp": "cyclopentadienyl, C5H5"}, "face": "C49-TiSi₂(021)", "about": "Part of a network of reactions for the thermal atomic layer deposition of TiSi2 on itself. The slab was cut from the crystal at rev-vdW-DF2's lattice (a = 3.537, b = 13.585, c = 3.572 Å), and is 8.6 Å thick, with its lowest 56% of atoms held and Si outermost. In rev-vdW-DF2 it had the lowest surface energy, by only 0.1%, of 34 endings of 9 low-index faces that aren't polar, each in its smallest cell, at chemical potentials midway between those of the film's equilibria with its two neighbouring solids. In rev-vdW-DF2's tests of this slab with Cl, CO and an adatom, a finer k-mesh than the energies' moved an energy of adsorption by up to 0.010 eV (0.7%), a wider cell (where the site was the same) by 0.01 eV (0.8%), and more held layers by 0.04 eV (3.3%), where the percentages are of those energies' mean size. By rev-vdW-DF2's static energies this ending would take up more Si even at the film's Si-poor limit, so a lone fragment here binds to a face that would probably be partly covered. The solid TiSi2 of a cycle's reactions is the usual form, against which this one's static energy is -0.015 eV an atom in rev-vdW-DF2. The film is taken to be this form of the crystal, though it may grow in another, or be amorphous.", "method": "Plane-wave PAW DFT in our DFT code. rev-vdW-DF2 made the structures and vibrations, from starts that learned potentials proposed, and r²SCAN+rVV10, optB88-vdW and RPBE are single points on those structures. optB88-vdW is close kin to rev-vdW-DF2, so their agreement shows little, and RPBE has no dispersion, so it binds large fragments too weakly. A star marks what is adsorbed. Each fragment is alone in its cell on a clean face, where a film that grows is crowded and rough. Energies are electronic, with no zero-point energy unless they say so. The slab is Ti30Si60, with its lowest 50 atoms held, in a cell of 1.36 nm² by 27.5 Å, with a dipole correction. Its k-mesh is 2×2 shifted for structures and 3×3 for energies, which are extrapolated from a Gaussian smearing of 0.2 eV. Each energy had a search for lower electronic states. rev-vdW-DF2's also tested for a magnet, and the other methods have spin only where it found one. Wavenumbers are with the slab held still, so by the reduced mass the stretch of a bond to one of its atoms is too low, by up to about half where that atom is much the lighter. Reactants and products are each at their lowest found, and apart, from runs that aren't among those timed here. For a metal complex that any cycle doses, a whole silane, H2, O2, O3 and N2O, that is only among the forms in which it lands from the gas. Free molecules and solids were relaxed in rev-vdW-DF2 too, in cells and meshes of their own, and each method has one cutoff for them and the slab. Atoms count as bonded within 1.22 times the sum of their covalent radii plus 0.1 Å, and hollows of different stacking aren't told apart.", "search": "The learned potential PET-MAD began 18 scans and 40 guesses with the bonds half made, and refined the lowest, which it also tried at 24 other places. Another learned potential climbed from 32 copies of the lowest tops. DFT tried 4 of the lowest paths, and a lower one may exist. Moves between sites and conformers are taken to be faster than the step. One calculator jumped between all these structures, which is the likely cause of any warning on its trajectory's energy.", "known_errors": ["Against 15 barriers of small molecules on Ru, Rh, Ir and NiAl, derived from measurements (three are those of functionals that match molecular beams, one of them RPBE), the mean absolute error was 0.41 eV (46% of the mean size) in rev-vdW-DF2, 0.50 (55%) in r²SCAN+rVV10, 0.35 (39%) in optB88-vdW and 0.16 (18%) in RPBE. On average rev-vdW-DF2 put the 7 from the gas 0.56 eV (77%) too low, the 5 splittings on the surface 0.29 eV (31%) too low and the 3 recombinations 0.28 eV (22%) too high. In rev-vdW-DF2, 29 differences between them of over 0.2 eV (0.87 on average) were 58% off, and 86% had the right sign. So rev-vdW-DF2 missed our pass mark (0.2 eV and 25%, with differences under 50% off and 85% right in sign). RPBE met it. Trends between faces are barely tested. No measured case had a halogen, a precursor or a large ligand, or was on Mo or a silicide.", "A random 162 steps were searched again on PET-MAD alone, about three times as hard and from another seed. In rev-vdW-DF2 its top was over 0.1 eV lower (about 14% of a typical barrier) in 24, and that much higher in 11. Only 10 of the lower ones were converged saddles that lead to the products, and those were at most 0.5 eV lower.", "As a test of the program alone, VASP made r²SCAN+rVV10 single points on the same structures for 1099 steps of smaller fragments without spin. Its barriers differed from our DFT code's by a mean 0.004 eV (0.6% of their mean size), and by at most 0.03."], "outcome": "The top is a saddle that was converged on DFT's forces, with a negative curvature along its mode. DFT relaxations from its two sides gave the structures before and after it. Those could stop at 0.05 eV/Å, so either may be a shelf and no true minimum.", "top_above_the_reactants_eV": {"rev-vdW-DF2": 1.08, "r²SCAN+rVV10": 1.2, "optB88-vdW": 1.06, "RPBE": 1.03, "range": "0.17 eV, 16% of their mean size (0.14 eV without RPBE)"}, "top_above_the_free_molecule_eV": {"rev-vdW-DF2": -0.66, "r²SCAN+rVV10": -0.78, "optB88-vdW": -0.44, "RPBE": 0.91, "range": "1.69 eV, 242% of their mean size (0.34 eV without RPBE)", "signs": "differ, but only by RPBE's"}, "reaction_energy_eV": {"rev-vdW-DF2": 0.06, "r²SCAN+rVV10": 0.14, "optB88-vdW": -0.13, "RPBE": -0.21, "range": "0.35 eV, 259% of their mean size (0.27 eV without RPBE)", "signs": "differ"}, "rates": {"about": "By transition-state theory, at kT/h over the highest in free energy of the top and the two sides, with no tunnelling, diffusion or count of equivalent paths. Where two fragments meet, a constant is per site, and is to be multiplied by both coverages. The adsorbate's atoms vibrate harmonically on a rigid slab, with imaginary modes and those under 50 cm⁻¹ raised to that, which understates the entropy of what is loosely bound.", "°C": [200, 300, 400], "forward": {"rev-vdW-DF2_zero_point_change_to_the_top_eV": -0.08, "rev-vdW-DF2_prefactor_over_the_top_at_300_°C_per_s": "3.1e+13", "log10_rate_constant_per_s": {"rev-vdW-DF2": [2.8, 4.8, 6.2], "r²SCAN+rVV10": [1.5, 3.7, 5.2], "optB88-vdW": [3.0, 4.9, 6.3], "RPBE": [3.3, 5.2, 6.5], "range": [1.8, 1.5, 1.3], "range_without_RPBE": [1.5, 1.2, 1.1]}}, "backward": {"rev-vdW-DF2_zero_point_change_to_the_top_eV": -0.1, "rev-vdW-DF2_prefactor_over_the_top_at_300_°C_per_s": "1.2e+11", "log10_rate_constant_per_s": {"rev-vdW-DF2": [1.4, 3.1, 4.2], "r²SCAN+rVV10": [0.9, 2.6, 3.9], "optB88-vdW": [-0.5, 1.5, 2.9], "RPBE": [-1.0, 1.1, 2.6], "range": [2.4, 2.0, 1.6], "range_without_RPBE": [1.9, 1.6, 1.3]}}, "from_the_gas": {"about": "Of an ideal gas that is trapped at every collision, and then either leaves or takes this step, on 15 sites a nm².", "collisions_per_site_and_s_at_10_Pa": [8200.0, 7500.0, 6900.0], "log10_chance_per_collision": {"rev-vdW-DF2": [-0.1, -0.7, -1.5], "r²SCAN+rVV10": [0.0, -0.1, -0.7], "optB88-vdW": [-1.7, -2.5, -3.1], "RPBE": [-16.0, -14.4, -13.2], "range": [16.0, 14.3, 12.5], "range_without_RPBE": [1.7, 2.4, 2.4]}}}, "in_rev-vdW-DF2": {"apart": {"cyclo[CH(SiH3)CHCHCHCH]*": "Si to 1 Si and 2 Ti; H to 1 Ti (×2); C to 1 Si (×4)", "(Cp)*": "C to 1 Si", "SiH3*": "Si to 1 Si and 1 Ti; H to 1 Ti"}, "along_the_path": {"before": {"eV_against_the_top_on_the_structures_mesh": -1.08, "parting_Si1–C5_Å": 1.95, "bonded": "Si to 1 Si and 2 Ti; H to 1 Ti (×2); C to 1 Si (×4)"}, "top": {"eV_against_the_top_on_the_structures_mesh": 0.0, "parting_Si1–C5_Å": 2.77, "bonded": "Si to 1 Si and 2 Ti; H to 1 Ti (×2); C to 1 Si (×4)"}, "after": {"eV_against_the_top_on_the_structures_mesh": -0.1, "parting_Si1–C5_Å": 3.24, "bonded": "Si to 1 Si and 2 Ti; H to 1 Ti (×2); C to 1 Si (×4)"}}, "at_the_top": {"bonds_to_the_slab_Å": {"Si1–Si(s)": [2.31], "Si1–Ti(s)": [2.69, 2.69], "H3–Ti(s)": [1.92], "H4–Ti(s)": [1.92], "C7–Si(s)": [2.09], "C9–Si(s)": [2.0], "C11–Si(s)": [2.0], "C13–Si(s)": [2.09]}, "own_bonds_Å": {"Si1–H2": 1.49, "Si1–H3": 1.63, "Si1–H4": 1.63, "C5–C7": 1.45, "C7–C9": 1.55, "C9–C11": 1.58, "C5–C13": 1.45, "C11–C13": 1.55}, "bader_charge_e": -2.17, "bader_charges_e": {"Si1": 1.48, "C5": -0.11, "C7": -0.39, "C9": -0.55, "C11": -0.54, "C13": -0.39}, "work_function_eV": {"clean": 4.95, "with_it": 4.27}, "d_band_centre_of_the_bonded_atoms_when_clean_eV": 1.01, "largest_move_of_a_slab_atom_Å": 0.37, "wavenumbers_cm-1": "222i 166 179 193 261 278 302 328 363 404 440 522 542 612 646 659 683 718 828 882 933 949 975 1004 1034 1042 1043 1143 1196 1211 1213 1258 1285 1296 1318 1328 2140 2894 2914 2998 3000 3111", "structure_Å": "Si1 0.00 0.00 1.08; H2 0.21 0.24 2.54; H3 0.67 -1.46 0.80; H4 -1.54 0.46 0.80; C5 -1.71 -1.97 2.01; H6 -1.20 -1.39 2.78; C7 -3.07 -1.71 1.59; H8 -3.62 -0.96 2.17; C9 -3.74 -3.10 1.51; H10 -4.32 -3.25 2.44; C11 -2.55 -4.14 1.51; H12 -2.61 -4.74 2.44; C13 -1.26 -3.28 1.59; H14 -0.44 -3.72 2.17; Ti(s) 1.30 -1.14 -0.98; Ti(s) -1.31 1.13 -0.98; Si(s) 1.34 1.55 0.02; Si(s) -3.16 -0.89 -0.34; Si(s) -5.10 -3.44 0.09; Si(s) -2.69 -5.54 0.09; Si(s) -0.44 -3.25 -0.34"}}, "run_times": ["a search for a fragment's poses with the learned potential PET-MAD (104 atoms): 1,264 s on 16 vCPUs (AMD EPYC).", "a search for a step's saddles with the learned potential PET-MAD (104 atoms): 1,936 s on 16 vCPUs (Intel Xeon).", "rev-vdW-DF2 search for a saddle and its ends in our DFT code, with the learned potential PET-MAD choosing the steps, 2 runs (104 atoms): 425 to 1,132 s each on 16 vCPUs (AMD EPYC, Intel Xeon).", "rev-vdW-DF2 relaxation of a slab in our DFT code (90 atoms): 52 s on 16 vCPUs (Intel Xeon).", "rev-vdW-DF2 single point on a slab in our DFT code, with a search for lower electronic states, 3 runs (90 to 104 atoms): 22 to 345 s each on 16 vCPUs (AMD EPYC).", "r²SCAN+rVV10 single point on a slab in our DFT code, with a search for lower electronic states, 2 runs (90 to 104 atoms): 124 to 195 s each on 16 vCPUs (AMD EPYC, Intel Xeon).", "optB88-vdW single point on a slab in our DFT code, with a search for lower electronic states, 2 runs (90 to 104 atoms): 68 to 74 s each on 16 vCPUs (Intel Xeon).", "RPBE single point on a slab in our DFT code, with a search for lower electronic states, 2 runs (90 to 104 atoms): 38 to 45 s each on 16 vCPUs (AMD EPYC).", "searches for saddles and their ends with a learned potential, and not DFT (104 atoms): 22 s on one shared H100.", "rev-vdW-DF2 force constants of an adsorbate by finite differences in our DFT code, 3 runs (104 atoms): 543 to 633 s each on 16 vCPUs (AMD EPYC, Intel Xeon)."]}